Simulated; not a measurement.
{"fragment": "cyclo[CCCHCHCH]", "formula": "C5H3", "face": "NiSi(111)", "about": "Part of a network of reactions for the thermal atomic layer deposition of NiSi on itself. The slab was cut from the crystal at rev-vdW-DF2's lattice (a = 5.156, b = 3.364, c = 5.600 Å), and is 8.2 Å thick, with its lowest 57% of atoms held and Ni and Si outermost. In rev-vdW-DF2 it had the lowest surface energy, by only 1 to 3%, of 39 endings of 9 low-index faces that aren't polar, each in its smallest cell, at chemical potentials midway between those of the film's equilibria with its two neighbouring solids. In rev-vdW-DF2's tests of this slab with Cl, CO and an adatom, a finer k-mesh than the energies' moved an energy of adsorption by up to 0.01 eV (0.8%), a wider cell (where the site was the same) by 0.009 eV (0.7%), and more held layers by 0.03 eV (2.3%), where the percentages are of those energies' mean size.", "method": "Plane-wave PAW DFT. rev-vdW-DF2 made the structures and vibrations, from starts that learned potentials proposed, and r²SCAN+rVV10, optB88-vdW and RPBE are single points on those structures. optB88-vdW is close kin to rev-vdW-DF2, so their agreement shows little, and RPBE has no dispersion, so it binds large fragments too weakly. A star marks what is adsorbed. Each fragment is alone in its cell on a clean face, where a film that grows is crowded and rough. Energies are electronic, with no zero-point energy unless they say so. The slab is Ni42Si48, with its lowest 51 atoms held, in a cell of 1.16 nm² by 25 Å, with a dipole correction. Its k-mesh is 2×2 shifted for structures and 3×3 shifted for energies, which are extrapolated from a Gaussian smearing of 0.2 eV. Each energy had a search for lower electronic states. rev-vdW-DF2's also tested for a magnet, and the other methods have spin only where it found one. Free molecules and solids were relaxed in rev-vdW-DF2 too, in cells and meshes of their own, and each method has one cutoff for them and the slab. Atoms count as bonded within 1.22 times the sum of their covalent radii plus 0.1 Å, and hollows of different stacking aren't told apart. Wavenumbers are with the slab held still, so by the reduced mass the stretch of a bond to one of its atoms is too low, by up to about half where that atom is much the lighter.", "search": "The learned potential PET-MAD relaxed 112 starts, which were made by docking it at random sites. It then tried 96 changes to the lowest. Another learned potential relaxed 144 more starts. DFT relaxed 5 of the proposed structures.", "known_errors": ["Against 9 binding energies of H, O and small molecules on Ru, Rh and Ir, derived from measurements, the mean absolute error was 0.33 eV (29% of the mean size) in rev-vdW-DF2, 0.49 (43%) in r²SCAN+rVV10, 0.33 (29%) in optB88-vdW and 0.29 (25%) in RPBE. In rev-vdW-DF2, all of them were too strong. RPBE's error is mostly that of NH₃ and two alkanes, which it binds too weakly or not at all. In rev-vdW-DF2, 7 differences between them of over 0.2 eV (0.61 on average) were 25% off, and 100% had the right sign. So rev-vdW-DF2 missed our pass mark (0.2 eV and 25%, with differences under 50% off and 85% right in sign). Trends between faces are barely tested. No measured case had a halogen, a precursor or a large ligand, or was on Mo or a compound.", "A random 75 early fragments were searched again, about three times as hard and from another seed. In rev-vdW-DF2 that found a state over 0.1 eV lower (3% of a mean formation energy) in 6 of them, by at most 0.8 eV. The larger ones among them had had about 50 to 65 starts on PET-MAD, where later ones have 112."], "first_starts_that_became_something_else_on_PET-MAD": {"cyclo[CCCCHCH]* + H*": 1}, "formation_energy_eV": {"reaction": "5 CH4(g) → cyclo[CCCHCHCH]* + 8.5 H2(g)", "rev-vdW-DF2": 5.33, "r²SCAN+rVV10": 5.95, "optB88-vdW": 5.3, "RPBE": 6.59, "range": "1.29 eV, 22% of their mean size (0.65 eV without RPBE)", "signs": "agree"}, "in_rev-vdW-DF2": {"bonded": "C to 1 Si; C to 2 Si", "bonds_to_the_slab_Å": {"C1–Si(s)": [1.86], "C2–Si(s)": [1.95, 1.98]}, "own_bonds_Å": {"C1–C2": 1.52, "C2–C3": 1.45, "C3–H4": 1.09, "C3–C5": 1.39, "C5–H6": 1.09, "C1–C7": 1.4, "C5–C7": 1.42, "C7–H8": 1.09}, "bader_charge_e": -1.82, "bader_charges_e": {"C1": -0.78, "C2": -1.11, "C3": -0.03, "H4": 0.05, "C5": -0.02, "H6": 0.04, "C7": -0.02, "H8": 0.05}, "work_function_eV": {"clean": 4.92, "with_it": 4.49}, "largest_move_of_a_slab_atom_Å": 0.17, "poses_and_their_eV_above_it_on_the_structures_mesh": [["C to 1 Si; C to 2 Si", 0.0], ["C to 2 Si; C to 1 Si", 0.0], ["C to 1 Ni and 1 Si; C to 2 Si", 0.1], ["C to 1 Si; C to 1 Ni and 1 Si", 0.6]], "structure_Å": "C1 0.00 0.00 1.36; C2 -1.35 -0.65 1.10; C3 -1.77 -1.18 2.38; H4 -2.70 -1.72 2.54; C5 -0.78 -0.93 3.31; H6 -0.80 -1.25 4.36; C7 0.29 -0.22 2.70; H8 1.20 0.11 3.20; Si(s) 0.70 0.98 -0.06; Si(s) -2.44 0.26 -0.24; Si(s) -0.75 -1.91 -0.31"}, "run_times": ["a search for a fragment's poses with the learned potential PET-MAD (98 atoms): 739 s on 16 vCPUs (AMD EPYC).", "relaxations with a learned potential, and not DFT (98 atoms): 25 s on one shared H100.", "rev-vdW-DF2 relaxation of a slab, 6 runs (90 to 98 atoms): 40 to 210 s each on 16 vCPUs (AMD EPYC).", "rev-vdW-DF2 single point on a slab, with a search for lower electronic states, 4 runs (90 to 98 atoms): 27 to 521 s each on 16 vCPUs (AMD EPYC).", "r²SCAN+rVV10 single point on a slab, with a search for lower electronic states, 2 runs (90 to 98 atoms): 126 to 173 s each on 16 vCPUs (AMD EPYC).", "optB88-vdW single point on a slab, with a search for lower electronic states, 2 runs (90 to 98 atoms): 44 to 50 s each on 16 vCPUs (AMD EPYC).", "RPBE single point on a slab, with a search for lower electronic states, 2 runs (90 to 98 atoms): 29 to 60 s each on 16 vCPUs (AMD EPYC).", "rev-vdW-DF2 force constants of an adsorbate by finite differences in the DFT code, 2 runs (98 atoms): 481 to 491 s each on 16 vCPUs (AMD EPYC)."]}